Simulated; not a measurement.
{"formula": "KGdS2", "space_group": "R-3m", "property": "electronic permittivity and Born charges", "method": {"name": "HSE06 perturbation theory, with the ions held, on the structure from r²SCAN+rVV10, in its magnetic order and averaged over that order's domains", "program": "dft", "known_error": "In our tests of HSE06 on 15 magnetic insulators, beside four in which it gave no value or didn't finish, the electronic permittivity was typically 6% from the measured one, and no crystal's mean error was much over 10%, except in two compounds of Eu, whose values were 20 and 51% too high."}, "notes": ["The indices and the reflectance, at normal incidence, hold well below the gap and above the vibrations, and the polarisability is by Clausius and Mossotti's relation. A single permittivity is a mean over directions, and the single index and the reflectance follow from the mean electronic permittivity. The principal indices are listed lowest first, and the birefringence is their spread.", "Tensors have x along a and y in the plane of a and b, and a Born tensor is that of the atom at its site's listed position, with a row for each direction of the field.", "The structure's stability wasn't tested in HSE06.", "The remaining notes are on the crystal's structure and ground state.", "The gap in r²SCAN+rVV10 is typically 20 to 30% too narrow, by our tests.", "r²SCAN+rVV10 can choose the wrong magnetic order, or give one to a crystal that really has none."], "values": {"electronic_permittivity": 4.4, "refractive_index": 2.1, "principal_refractive_indices": [1.929, 2.176, 2.176], "birefringence": 0.247, "reflectance_below_the_gap": 0.125, "electronic_polarisability_Å3_per_formula_unit": 13.2, "electronic_permittivity_tensor": [[4.74, 0, 0], [0, 4.74, 0], [0, 0, 3.72]], "born_charges_e": [{"site": "K", "mean": 1.25, "tensor": [[1.03, 0, 0], [0, 1.03, 0], [0, 0, 1.69]]}, {"site": "Gd", "mean": 3.48, "tensor": [[4.26, 0, 0], [0, 4.26, 0], [0, 0, 1.93]]}, {"site": "S", "mean": -2.37, "tensor": [[-2.64, 0, 0], [0, -2.64, 0], [0, 0, -1.81]]}]}, "structure": {"cell": {"a": 4.07, "c": 21.799}, "sites": [["K", "3a", 0, 0, 0], ["Gd", "3b", 0, 0, 0.5], ["S", "6c", 0, 0, 0.2353]], "relaxed_in": "r²SCAN+rVV10", "starting_structure": "a measured one from the Crystallography Open Database"}, "ground_state": {"method": "r²SCAN+rVV10", "program": "dft", "energy_above_hull_meV_per_atom": 0, "magnetic_order": "antiferromagnetic"}, "notes_on_the_results": {"notes": ["The remaining notes are on the crystal's structure and ground state.", "An estimate puts this formula's other structure higher. It rests on a stored DFT result in the DFT code's r²SCAN, shifted by a fit to the scale of the DFT code's r²SCAN+rVV10. Only the shift depends on a structure that a learned potential relaxed."]}, "run_times": {"this_property": ["HSE06 single point (8 atoms, 24 k-points, spin-polarised): 12 s on 16 vCPUs (AMD EPYC).", "HSE06 DFPT permittivity and Born charges with their ground state (8 atoms, 24 k-points, 128-point k-mesh for the field's response in a reduced basis, 192-point k-mesh for the sum of the electric susceptibility, 12-point k-mesh for the exact exchange in that response, spin-polarised): 28 min on 32 vCPUs (AMD EPYC).", "Together these used 15 vCPU-hours."]}}